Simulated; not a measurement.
{"formula": "LaCoNb2N4", "space_group": "Cmcm", "property": "band gap", "method": {"name": "HSE06, without phonons or spin–orbit coupling", "program": "dft", "known_error": "In our tests HSE06 left no gap in two magnets that are measured to have one of about 1 eV or more."}, "notes": ["The calculation keeps the crystal's symmetry, so it could miss a gap that needs orbitals or charges to order, or atoms to pair.", "The remaining notes are on the crystal's structure and ground state.", "r²SCAN can give a metal moments that are too large, or that the real one lacks, and can choose the wrong order.", "r²SCAN puts the magnetic metals Cr, Fe and Co too low in energy beside many of their compounds, so this crystal's energy above the hull may be too high."], "caution": "Some of these results are doubtful; see the notes after them.", "values": {"band_gap_eV": 0.0}, "structure": {"cell": {"a": 3.192, "b": 10.873, "c": 10.804}, "sites": [["La", "4c", 0, 0.1042, 0.25], ["Co", "4c", 0, 0.8394, 0.25], ["Nb", "8f", 0, 0.3683, 0.0574], ["N", "4a", 0, 0, 0], ["N", "4c", 0, 0.4373, 0.25], ["N", "8f", 0, 0.2689, 0.6086]], "relaxed_in": "r²SCAN", "starting_structure": "a calculated one from the Alexandria database"}, "ground_state": {"method": "r²SCAN", "program": "dft", "energy_above_hull_meV_per_atom": 87, "band_gap_eV": 0.0, "magnetic_order": "antiferromagnetic"}, "notes_on_the_results": {"notes": ["HSE06's state is the lower of two that were found with the d or f orbitals filled differently, by 2 meV per atom.", "The remaining notes are on the crystal's structure and ground state.", "The ground state's bands, in r²SCAN, touch or overlap only slightly, and that functional can close a real gap."]}, "run_times": {"this_property": ["HSE06 single point with band energies, 2 runs (32 atoms, 48 k-points, bands at 7 k-points, spin-polarised): 1.7 min each on 32 vCPUs (AMD EPYC).", "PBEsol+U single point, 4 runs (32 atoms, 6 k-points, spin-polarised): 12 to 36 s each on 4 vCPUs, summing to 1.8 min.", "PBEsol+U search for the lowest filling of the orbitals (32 atoms, 6 k-points, spin-polarised, light settings): 15 min on 4 vCPUs (Intel Xeon).", "Together these used 2.9 vCPU-hours."]}}